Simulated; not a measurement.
{"formula": "PbCPH6Br3", "space_group": "Pm", "property": "spin–orbit splittings at the band edges", "method": {"name": "r²SCAN with spin–orbit coupling", "program": "dft", "known_error": "In our tests on 11 semiconductors with no atom heavier than tellurium, r²SCAN's split-off energies were typically 5% under the measured ones (in Carrier and Wei, arXiv:cond-mat/0403409), while its gaps are usually too narrow, and its spin splittings have had only one test against measurement (Sakano et al., arXiv:1205.3005)."}, "notes": ["The bands, and so the gap, were made self-consistent with spin–orbit coupling, with no atom moved.", "Coordinates of k are in the reciprocal axes of the conventional cell.", "The remaining notes are on the crystal's structure and ground state.", "Without spin–orbit coupling, the gap in r²SCAN+rVV10 of a halide of Tl or Pb is typically about 10% too narrow.", "With spin–orbit coupling a gap in r²SCAN+rVV10 is usually too narrow, so it needn't be nearer the real one than the gap without."], "caution": "Some of these results are doubtful; see the notes after them.", "structure": {"cell": {"a": 5.966, "b": 6.052, "c": 5.995, "beta": 95.6}, "sites": [["Pb", "1a", 0, 0, 0], ["C", "1b", 0.387, 0.5, 0.5996], ["P", "1b", 0.5944, 0.5, 0.405], ["H", "1b", 0.2211, 0.5, 0.5058], ["H", "1b", 0.8104, 0.5, 0.518], ["H", "2c", 0.4077, 0.3523, 0.7038], ["H", "2c", 0.5726, 0.3126, 0.2667], ["Br", "1a", 0.5, 0, -0.0234], ["Br", "1a", 0.9652, 0, 0.5088], ["Br", "1b", 0.9966, 0.5, 0.0268]], "relaxed_in": "r²SCAN+rVV10", "starting_structure": "a calculated one from the Alexandria database"}, "values": {"r²SCAN_gap_without_the_coupling_eV": 2.19, "r²SCAN_gap_with_the_coupling_eV": 1.01, "valence_top_at": "near k = (0.49, 0.5, −0.48)", "conduction_bottom_at": "near k = (0.48, 0.5, −0.47)", "valence_spin_splitting_meV": 35, "valence_spin_splitting_coefficient_α_eV_Å": 0.88, "conduction_split_off_energy_eV": 1.66, "conduction_spin_splitting_meV": 140, "conduction_spin_splitting_coefficient_α_eV_Å": 1.9}, "ground_state": {"method": "r²SCAN+rVV10", "program": "dft", "energy_above_hull_meV_per_atom": 3, "magnetic_order": "none"}, "notes_on_the_results": {"notes": ["r²SCAN's gap with the coupling, 1.01 eV, is well under HSE06's, 2.45, which can make the spin splittings many times too large.", "Without the coupling, the conduction edge at the zone-boundary point k = (0.5, 0.5, −0.5) has three levels within 275 meV. With it, the second pair of levels there lies 1.58 eV higher than the first, and the third 1.77 eV higher. That fits one threefold level which the crystal field has split, with a split-off energy of 1.66 eV, though the levels' orbitals weren't examined.", "Without the coupling, the valence edge isn't a threefold level that lies clear of the other bands, so it gets no split-off energy.", "Spins at the valence edge: the band's two branches lie 35 meV apart. The edge lies 0.021 Å⁻¹ from the zone-boundary point k = (0.5, 0.5, −0.5), where time reversal makes them meet, and 9.0 meV higher than the band there. Near that point they part by 2αk, with a linear coefficient α of 0.88 eV Å along [2 0 −3], 0.70 along [0 1 0], and next to nothing at right angles to both. The spins circle round the point at right angles to k, in Rashba's pattern. Their component along any one axis makes up at most 62% of their squared length, with each direction of k weighted by its splitting squared. Rashba's pattern makes up 98% of the spins' squared length, with the same weights.", "Spins at the conduction edge: the band's two branches lie 145 meV apart. The edge lies 0.041 Å⁻¹ from the zone-boundary point k = (0.5, 0.5, −0.5), where time reversal makes them meet, and 40 meV lower than the band there. Near that point they part by 2αk, with a linear coefficient α of 1.91 eV Å along [2 0 −3], 0.81 along [0 1 0], and next to nothing at right angles to both. The spins mix Rashba's pattern with Dresselhaus's. Their component along any one axis makes up at most 76% of their squared length, with each direction of k weighted by its splitting squared. Rashba's pattern makes up 73% of the spins' squared length, with the same weights.", "The remaining notes are on the crystal's structure and ground state.", "The crystal's strongest bonds, judged by their lengths, formed layers before its relaxation, and now form a three-dimensional network."]}, "run_times": {"this_property": ["r²SCAN single point, 2 runs (12 atoms): 14 s (48 k-points) and 33 s (168 k-points) on 4 vCPUs (Intel Xeon).", "r²SCAN single point with band energies (12 atoms, 48 k-points, bands at 115 k-points): 13 s on 16 vCPUs (Intel Xeon).", "r²SCAN single point with band energies (12 atoms, 48 k-points, bands at 5 k-points): 9 s on 4 vCPUs (Intel Xeon).", "r²SCAN+SOC single point with band energies (12 atoms, 48 k-points, with a search for the band edges over many further k-points): 62 s on 16 vCPUs (Intel Xeon).", "Together these used 24 vCPU-minutes."]}}